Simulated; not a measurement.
{"formula": "Rb2CuAuF6", "space_group": "I4/mmm", "property": "orbital make-up of the electronic states", "method": {"name": "r²SCAN, with Löwdin's projections of the states", "program": "our DFT code", "known_error": "In our tests on 61 crystals, our DFT code and VASP agreed within 0.05 eV on a centre and 1 point on a share nine times in ten, but another choice of orbitals often changes a share by 10 to 60% of itself, and typically moves a centre by 0.1 eV, or by 0.3 for an early metal's d and 0.7 for a metal's p."}, "notes": ["Our DFT code projects the states on free atoms' orbitals, made orthogonal by Löwdin's method, and our own script averages over energy, so counts and shares are approximate.", "A shell's centre is the mean energy of the middle 80% of its filled states, over all its element's atoms, and its marks are the means around their 10% and 90% points. Its count includes its share of the bonds, so a formally empty shell has one too.", "What a shell has below the lowest energy that is counted, as in the 2s bands of N, O and F, is left out, so its count can be short.", "Energies are from the valence-band top, and states are counted down to −12 eV, or −17 for Rb 4p. A shell may have gaps between its marks, so its centre is a mean and needn't be a level. Weight in a distant band can pull a mark far out, and the centre too.", "The shares of the highest filled and the lowest empty state are means over any states that are degenerate with them. Those within 0.3 eV can differ, since a flatter band nearby can outweigh that state.", "The rest of the states lies in shells that aren't named, such as most elements' outer s, or in no orbital, as between the atoms. Most metals' empty p shells aren't projected on, so their neighbours' counts and shares take in part of that weight.", "These states are calculated without spin–orbit coupling, which would split Au 5d and Rb 4p.", "The remaining notes are on the crystal's structure and ground state.", "r²SCAN can choose the wrong magnetic order, or give one to a crystal that really has none."], "caution": "The crystal's structure or ground state is in some doubt; see the notes after the results.", "structure": {"cell": {"a": 5.943, "c": 9.143}, "sites": [["Rb", "4d", 0, 0.5, 0.25], ["Cu", "2a", 0, 0, 0], ["Au", "2b", 0, 0, 0.5], ["F", "4e", 0, 0, 0.2036], ["F", "8h", 0.2487, 0.2487, 0]], "relaxed_in": "r²SCAN", "starting_structure": "a calculated one from the Open Quantum Materials Database"}, "values": {"filled_shells": {"Rb 4p": {"electrons_per_atom": 6.0, "centre_eV": -9.65, "lower_mark_eV": -9.8, "upper_mark_eV": -9.5}, "Cu 3d": {"electrons_per_atom": 9.1, "centre_eV": -2.25, "lower_mark_eV": -5.3, "upper_mark_eV": -1.0}, "Au 5d": {"electrons_per_atom": 9.2, "centre_eV": -2.97, "lower_mark_eV": -6.1, "upper_mark_eV": -1.4}, "F 2p": {"electrons_per_atom": 5.7, "centre_eV": -4.26, "lower_mark_eV": -6.3, "upper_mark_eV": -2.2}}, "shares_within_0.3_eV_of_the_valence_band_top_percent": {"F 2p": 32, "Cu 3d": 32, "Au 5d": 30, "the rest": 7}, "shares_within_0.3_eV_of_the_conduction_band_bottom_percent": {"Au 5d": 52, "F 2p": 33, "Cu 3d": 10, "the rest": 5}, "shares_of_the_highest_filled_state_percent": {"F 2p": 42, "Au 5d": 37, "Cu 3d": 15, "the rest": 5}, "shares_of_the_lowest_empty_state_percent": {"Au 5d": 61, "F 2p": 31, "Cu 3d": 3, "the rest": 5}}, "ground_state": {"method": "r²SCAN", "program": "our DFT code", "energy_above_hull_meV_per_atom": 54, "magnetic_order": "antiferromagnetic"}, "notes_on_the_results": {"notes": ["The highest energy at which Rb 4p holds most of the states is −9.41 eV, and the next band begins 1.95 eV above that.", "The remaining notes are on the crystal's structure and ground state.", "In its magnetic order, a distortion strains the crystal by up to 2.0% and shifts atoms by up to 0.10 Å, which is averaged out in the structure that is given.", "Without a U, the gap in r²SCAN of a compound with moments on an open d shell can be several times too narrow."]}, "run_times": {"this_property": ["Our DFT code, r²SCAN single point with density of states (20 atoms, 100 k-points, 567-point k-mesh for the density of states, spin-polarised): 56 s on 16 vCPUs (Intel Xeon)."]}}